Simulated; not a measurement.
{"formula": "C8H6AgF6N4P", "space_group": "Fdd2", "property": "electric field gradients and quadrupole couplings", "method": {"name": "r²SCAN+rVV10", "program": "dft", "known_error": "In our tests on 74 crystals, 83 quadrupole couplings of various elements lay typically 10% from the measured ones, and within 25% four times in five, though small ones can be far off."}, "notes": ["The gradients are for atoms at rest. Vzz is the tensor's principal value of largest size. A coupling is the size of eQVzz/h, for the isotope's tabulated quadrupole moment Q (Stone, IAEA, INDC(NDS)-0833, 2021). A site's number counts its element's sites in the structure's order.", "Our tests had no ²H, and no ¹⁴N in a molecule. Where water or a CH₃, NH₃ or NH₄ group turns, a measured coupling is an average, and can be far smaller.", "The remaining notes are on the crystal's structure and ground state.", "r²SCAN+rVV10 puts Cu's and Ag's filled d levels too high, so such a compound's gap is typically 0.6 to 1.1 eV too narrow, and can close."], "caution": "Some of these results are doubtful; see the notes after them.", "structure": {"cell": {"a": 9.018, "b": 17.513, "c": 14.215}, "sites": [["Ag", "8a", 0, 0, 0.0133], ["C", "16b", 0.0526, 0.2349, 0.629], ["C", "16b", 0.0715, 0.0198, 0.3419], ["C", "16b", 0.0815, 0.1568, 0.1047], ["C", "16b", 0.0864, 0.0955, 0.3143], ["P", "8a", 0, 0, 0.6215], ["N", "16b", 0.0331, 0.3819, 0.5693], ["N", "16b", 0.0758, 0.2281, 0.1366], ["H", "16b", -0.0076, 0.1281, 0.2887], ["H", "16b", 0.0567, 0.1773, 0.6563], ["H", "16b", 0.0633, 0.3771, 0.3593], ["F", "16b", 0.0164, 0.0646, 0.7016], ["F", "16b", 0.0154, 0.065, 0.5409], ["F", "16b", 0.0714, 0.2385, 0.8709]], "relaxed_in": "r²SCAN+rVV10", "starting_structure": "a measured one from the Crystallography Open Database"}, "values": {"sites": {"Ag": {"Vzz_1e21_V_per_m2": 11.9, "asymmetry": 0.72}, "C1": {"Vzz_1e21_V_per_m2": 4.04, "asymmetry": 0.58}, "C2": {"Vzz_1e21_V_per_m2": 2.43, "asymmetry": 0.46}, "C3": {"Vzz_1e21_V_per_m2": 3.24, "asymmetry": 0.86}, "C4": {"Vzz_1e21_V_per_m2": 3.53, "asymmetry": 0.68}, "P": {"Vzz_1e21_V_per_m2": 0.155, "asymmetry": 0.46}, "N1": {"Vzz_1e21_V_per_m2": -6.84, "asymmetry": 0.24, "Vzz_axis": "at 58° to its shortest bond (to C)", "isotope": "14N", "quadrupole_coupling_size_MHz": 3.38, "highest_NQR_line_MHz": 2.74}, "N2": {"Vzz_1e21_V_per_m2": -8.55, "asymmetry": 0.31, "Vzz_axis": "at 58° to its shortest bond (to C)", "isotope": "14N", "quadrupole_coupling_size_MHz": 4.23, "highest_NQR_line_MHz": 3.5}, "H1": {"Vzz_1e21_V_per_m2": 2.69, "asymmetry": 0.07, "isotope": "2H", "quadrupole_coupling_size_MHz": 0.186, "highest_NQR_line_MHz": 0.143}, "H2": {"Vzz_1e21_V_per_m2": 2.67, "asymmetry": 0.08, "isotope": "2H", "quadrupole_coupling_size_MHz": 0.185, "highest_NQR_line_MHz": 0.142}, "H3": {"Vzz_1e21_V_per_m2": 2.7, "asymmetry": 0.08, "isotope": "2H", "quadrupole_coupling_size_MHz": 0.187, "highest_NQR_line_MHz": 0.144}, "F1": {"Vzz_1e21_V_per_m2": 19.0, "asymmetry": 0.01}, "F2": {"Vzz_1e21_V_per_m2": 19.0, "asymmetry": 0.02}, "F3": {"Vzz_1e21_V_per_m2": 19.2, "asymmetry": 0.02}}}, "ground_state": {"method": "r²SCAN+rVV10", "program": "dft", "energy_above_hull_meV_per_atom": 208, "magnetic_order": "none"}, "notes_on_the_results": {"notes": ["By Löwdin's projections, N1's p orbital along the axis of Vzz holds 1.57 electrons, and the two across it 1.19 each on average; N2's p orbital along the axis of Vzz holds 1.60 electrons, and the two across it 1.16 each on average. These counts move charge from anions to cations, so they compare only between sites with like neighbours, and to about 0.03 electron. In our tests such counts followed large changes of a gradient, but not always those of about 10%.", "Where the asymmetry is near 1, Vzz's sign and axis say little.", "The remaining notes are on the crystal's structure and ground state.", "Its volume ends 8% smaller and its cell's c ends 8% shorter than in the measured structure from which it began."]}, "run_times": {"this_property": ["r²SCAN+rVV10 single point with electric field gradients (52 atoms, 72 k-points): 24 s on 16 vCPUs (AMD EPYC).", "r²SCAN+rVV10 single point (52 atoms, 72 k-points): 46 s on 16 vCPUs (AMD EPYC).", "Together these used 19 vCPU-minutes."]}}